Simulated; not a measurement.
{"formula": "Ru2VGa", "space_group": "Fm-3m", "property": "surface energy and work function", "of": {"face": "(1 1 1)", "terminations": ["half a plane of Ru, with V at 0.86 Å beneath it as cut", "half a plane of Ru, with Ga at 0.86 Å beneath it as cut"]}, "method": {"name": "r²SCAN on a slab", "program": "dft", "known_error": "In our r²SCAN tests, work functions were 0.2 eV too low on average and up to 0.7 (37 faces of 16 crystals), and five elements' mean surface energies within 21% of measurement; compounds' are untested."}, "notes": ["The surface stress is rough: in our test on one face of a metal, it went from 0.8 to 1.9 N/m with the mesh and the thickness.", "The cut leaves half of one plane on each side, and a face that ends in a whole plane can have very different values.", "The cut breaks 19.4 Ru–Ga (2.59 Å), 19.4 Ru–Ru (2.99 Å), 19.4 Ru–V (2.59 Å) and 19.4 V–Ga (2.99 Å) bonds per nm², for the two new faces together.", "The slab's two sides differ, so its energy and stress are their means, and any pair of numbers is in the order of the terminations.", "The slab is bare and stoichiometric. A learned potential (PET-OMat) chose its cut and starting positions, from which r²SCAN relaxed it, with its middle held. A reconstruction may have been missed, and no other thickness was tried."], "structure": {"cell": {"a": 5.973}, "sites": [["Ru", "8c", 0.25, 0.25, 0.25], ["V", "4a", 0, 0, 0], ["Ga", "4b", 0.5, 0.5, 0.5]], "relaxed_in": "r²SCAN", "starting_structure": "a calculated one from the Materials Cloud three-dimensional crystals database, as copied in the data set Massive Atomic Diversity", "slab": {"atoms": 40, "thickness_A": 17.2, "surface_cell": {"a": 4.22, "b": 7.32, "gamma": 90.0}}}, "values": {"mean_surface_energy_J_per_m2": 3.15, "work_function_eV": [4.18, 4.6], "mean_tensile_surface_stress_averaged_over_directions_N_per_m": 2.2, "outer_atoms_move_out_from_slab_middle_A": [{"Ru": -0.15}, {"Ru": -0.38}]}, "ground_state": {"method": "r²SCAN", "program": "dft", "energy_above_hull_meV_per_atom": 0, "magnetic_order": "none"}, "notes_on_the_results": {"notes": ["Another cut of this face gives 3.25 J/m², as the mean of its two sides.", "Another cut of this face gives 3.21 J/m²."]}, "run_times": {"this_property": ["The learned potential PET-OMat, first guess at the structure, which DFT may not use (4 atoms): 9 s on 4 vCPUs (AMD EPYC).", "The learned potential PET-OMat, screening and relaxations of candidate slabs, 3 runs (at most 112 atoms): from 24 s (1 face) to 49 s (7 faces) on 16 vCPUs, summing to 1.8 min.", "r²SCAN relaxation in a fixed cell, 6 runs (cell with vacuum): from 16 s (20 atoms, 81 k-points, 4 steps) to 1.7 min (40 atoms, 45 k-points, 7 steps) on 16 vCPUs (AMD EPYC), summing to 4.7 min.", "r²SCAN single point, 7 runs: from 19 s (20 atoms, 169 k-points, cell with vacuum) to 2.1 min (40 atoms, 104 k-points, cell with vacuum) on 16 vCPUs (AMD EPYC), summing to 6.2 min.", "r²SCAN single point, 4 runs: from 34 s (4 atoms, 3,211 k-points) to 73 s (4 atoms, 4,030 k-points) on 4 vCPUs (AMD EPYC), summing to 3.5 min.", "Together these used 3.6 vCPU-hours.", "These runs were for 6 cuts of its faces together."]}}